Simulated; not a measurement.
{"material": "amorphous B₄₁Si₄₀Ti₁₉ oxide", "nominal_atomic_percent": {"B": 14.67, "O": 64.22, "Si": 14.31, "Ti": 6.8}, "how_its_cells_were_made": "The learned potential PET-MAD-S 1.6 cooled 6 melts of about 100 atoms (starting temperature 4200 to 4300 K) at 110 to 120 K/ps, with its pressure corrected to DFT's, to 45% of their starting temperature, and then to 300 K in a few ps. VASP, in r²SCAN+rVV10 without spin, then relaxed each glass's atoms and volume at 0 K. Springs kept the hot anions from pairing. So fast a quench leaves more disorder than a real glass has, and the composition may really crystallise or unmix.", "cell": "Number 4 of 6. One cell's values scatter about the glass's.", "atoms_in_the_cell": {"B": 14, "O": 63, "Si": 14, "Ti": 7}, "structure": {"method": "A learned potential's quench, last relaxed in r²SCAN+rVV10 by our DFT code.", "cubic_cell_side_angstrom": 10.934, "positions_angstrom": {"B": [[5.98, 9.29, 8.34], [1.81, 5.46, 2.47], [7.14, 7.26, 8.22], [9.46, 3.68, 9.15], [4.71, 4.96, 3.55], [5.27, 2.29, 6.42], [3.48, 1.25, 7.99], [2.75, 3.52, 3.55], [10.16, 7.75, 2.99], [8.02, 8.15, 4.13], [10.03, 1.6, 4.05], [1.56, 1.43, 3.25], [2.15, 10.79, 6.3], [6.51, 1.82, 4.34]], "O": [[10.4, 9.05, 0.54], [0.08, 6.64, 10.16], [7.94, 6.3, 7.66], [2.81, 0.21, 7.46], [2.31, 2.32, 4.0], [2.87, 10.51, 5.18], [5.06, 4.78, 2.22], [4.65, 2.19, 1.94], [6.89, 7.19, 9.52], [4.14, 10.58, 0.35], [7.53, 9.45, 4.36], [6.02, 4.49, 8.94], [8.32, 4.89, 2.96], [10.13, 6.63, 6.19], [8.47, 4.72, 5.59], [5.49, 3.63, 6.48], [5.22, 6.02, 4.27], [0.93, 2.39, 7.25], [2.12, 4.12, 2.47], [5.67, 1.49, 5.39], [8.43, 4.19, 9.88], [9.27, 10.93, 7.55], [0.8, 10.68, 6.28], [0.26, 1.19, 3.48], [6.74, 10.34, 8.67], [1.3, 7.96, 5.47], [2.99, 8.43, 3.52], [2.19, 0.72, 2.25], [7.11, 2.09, 9.05], [9.68, 2.93, 4.07], [6.55, 8.28, 7.49], [5.08, 6.12, 7.03], [4.72, 9.08, 8.85], [4.6, 10.41, 3.25], [4.63, 1.74, 7.51], [7.62, 7.23, 5.34], [3.82, 4.12, 4.15], [9.7, 6.88, 2.02], [5.21, 7.88, 0.45], [9.18, 0.64, 4.5], [7.33, 6.19, 0.85], [9.47, 8.15, 4.06], [10.82, 8.73, 7.63], [1.57, 6.16, 1.35], [3.89, 3.78, 10.92], [8.8, 0.03, 10.51], [2.28, 8.38, 10.8], [6.98, 3.09, 4.22], [2.95, 1.88, 9.15], [1.5, 3.84, 9.75], [0.54, 8.16, 2.83], [3.57, 4.35, 8.29], [1.79, 6.06, 3.72], [4.78, 8.66, 5.36], [10.2, 4.59, 8.41], [7.73, 8.78, 0.45], [0.52, 0.13, 8.9], [8.76, 10.42, 2.17], [1.32, 6.5, 7.67], [6.88, 0.89, 3.43], [7.4, 7.47, 3.04], [6.41, 3.38, 0.38], [9.8, 2.37, 9.17]], "Si": [[8.6, 6.2, 6.2], [6.77, 7.54, 0.14], [5.01, 3.55, 1.15], [5.05, 4.64, 7.67], [3.08, 3.5, 9.57], [3.84, 9.53, 4.36], [1.66, 7.65, 3.93], [8.09, 10.75, 3.6], [0.43, 7.5, 6.75], [8.38, 3.88, 4.21], [6.98, 3.51, 9.81], [8.97, 9.79, 0.69], [8.14, 6.31, 2.23], [10.79, 10.37, 7.6]], "Ti": [[8.16, 0.57, 8.93], [0.75, 7.68, 0.57], [4.0, 8.94, 10.54], [5.66, 7.13, 5.62], [0.69, 5.45, 9.0], [0.73, 1.97, 8.81], [3.95, 0.51, 1.92]]}}, "density": {"method": "The volume that VASP's r²SCAN+rVV10 gave after the learned potential's quench.", "known_error": "It was 4% from the measured density (root mean square) in 45 oxide glasses and dense films.", "g_per_cm3": 2.4}, "thermal_conductivity": {"method": "Calculated by the harmonic theory of Allen and Feldman, in r²SCAN+rVV10 without spin, by our plane-wave PAW DFT code. That relaxed the cell's atoms again at its volume, to 0.003 eV/Å, and found its force constants by perturbation theory, at 500 eV and Γ. They were interpolated to 4×4×4 wavevectors, with the long-ranged forces of the Born charges. A mode's diffusivity sums its couplings to the others by the heat flux, and we gave that sum's delta function a Gaussian's standard deviation of 1.6 meV, which is four spacings of the lower half of the modes. The modes have Bose–Einstein statistics, and the structure is frozen at every temperature. Anharmonicity, the long free paths of sound waves, any electrons' heat and a film's interfaces are left out.", "known_error": "It usually reads low, and it failed its check on films. For about 55 bulk oxide glasses at room temperature, it gave a median 0.8 of the measured value, and 0.65 to 1.1 for eight in ten. About a quarter of those were measured as diffusivities, which we multiplied by our own heat capacities. For 19 oxide and nitride films the median was 0.8 too, but that range was 0.5 to 1.6, and it predicted the changes between one laboratory's films no better than assuming none. In–Zn and In–Ga–Zn oxides read 0.45 to 0.75, and no oxide of Hf or Zr could be checked. Other temperatures are nearly unchecked, and the cold values can be much lower still, as Si₃N₄'s was at 100 K.", "cautions": ["Some of these results are doubtful; see the notes after them."], "at_300_k_w_per_m_k": 0.73, "along_x_y_and_z_at_300_k_w_per_m_k": [0.711, 0.801, 0.678], "by_temperature_w_per_m_k": {"100 K": 0.386, "150 K": 0.517, "200 K": 0.608, "250 K": 0.677, "300 K": 0.73, "400 K": 0.807, "500 K": 0.859, "600 K": 0.894}, "notes_on_the_results": {"cautions": ["In this cell, some interpolated modes away from Γ are imaginary, and are left out."]}}, "dielectric_response": {"method": "Perturbation theory in r²SCAN+rVV10 by our DFT code, on a shifted 2×2×2 mesh, with the ions' part from the harmonic modes at Γ. One soft mode can dominate that part in a cell.", "known_error": "These weren't themselves checked against measurements. In 356 oxide cells both constants were a median 2% above those of a method in VASP, whose static constant erred by about 25% against measured oxides. That one was 1.6 to 1.8 times too high for five of nine films with much La or Zr, and only 0.4 to 0.6 of the four highest measured constants, those of Nb₂O₅, SrTa₂O₆, LaLuO₃ and a bismuth borate.", "electronic_dielectric_constant": 2.62, "static_dielectric_constant": 5.64, "mean_born_charges_e": {"B": 2.41, "O": -1.76, "Si": 3.51, "Ti": 4.0}}, "run_times": ["r²SCAN+rVV10 relaxation, perturbation theory with a field and Allen–Feldman sums in our DFT code (98 atoms): 293 s on 16 vCPUs (AMD EPYC)."]}